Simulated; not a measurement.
{"guest": "Cu", "face": "Al(111)", "about": "Cu in place of Al, from the face inwards. That bears on whether it gathers at the face of a growing film of Al, or is buried in it.", "method": "Plane-wave PAW DFT in VASP 6.6.1, with its usual datasets at 450 eV. rev-vdW-DF2 made the structures, from the proposals of the learned potential PET-MAD. RPBE, BEEF-vdW and r²SCAN+rVV10 are single points on those, with all lengths scaled to each one's own lattice. The face is an ideal one, in a small cell with no other defect, and energies are electronic unless they say otherwise. The slab is Al42, 11.7 Å thick with its lowest 14 atoms held, in a cell of 0.49 nm² by 25.2 Å. Its k-mesh is 3×3 for structures and 7×7 for energies, which are extrapolated from a Gaussian smearing of 0.2 eV, and have a dipole correction. The slab's runs have no spin, and each state was tested for a magnet from one start in rev-vdW-DF2. Against rev-vdW-DF2's, lengths are +0.6% in RPBE, -0.4% in BEEF-vdW, -1.3% in r²SCAN+rVV10. The guest is counted from solid Cu, and the atom that it replaces from solid Al.", "search": "One Al atom was replaced in each of 3 of its planes. At each site, PET-MAD relaxed 32 starts up to 1.5 Å off the site, and DFT the lowest one or two that stayed within 2.4 Å of it and left the other atoms on theirs. Any structure in which whole planes of the film had slid was set aside, even if lower, since these values are for the unfaulted film. The guest may be lower between the atoms, on top of the face, or where a neighbour has filled the site, none of which is sought here, and nor is any barrier.", "known_errors": ["Our check against measurements, mostly quoted ones, had only lone atoms in pure metals, with no halogen and only two on a lattice site. It added the interstitials' zero-point energies. For the deepest H's energy against the enthalpy of solution in the bulk, in 14 cases (H), rev-vdW-DF2 was off by a mean 0.11 eV (24% of their mean size), and by 21% in the changes between them, which met our mark. The first figure is 42% in RPBE, 52% in BEEF-vdW and 23% in r²SCAN+rVV10. For the face's state against the deepest, beside the enthalpy of segregation, in 15 cases (C, S, Si and H), rev-vdW-DF2 was off by a mean 0.29 eV (23% of their mean size), and by 56% in the changes between them, which missed our mark. The first figure is 25% in RPBE, 25% in BEEF-vdW and 30% in r²SCAN+rVV10. Those on a lattice site were off by 0.70 eV (50%) and 0.75 eV (79%), against measurements that we had marked beforehand as weak.", "In random samples, the differences between a case's states and tops moved by a mean 0.01 eV (1% of their mean size) and at most 0.10 eV, in 174 cases, with two more k-points each way in rev-vdW-DF2. Lone atoms' formation energies then moved by a mean 0.01 eV (1% of their mean size) and at most 0.14 eV, in 171 cases. The Bader charges' grid wasn't tested.", "Our DFT code, a second code with its own datasets, differed on the energies between states and tops by a mean 0.02 eV (1% of their mean size) and at most 0.14 eV, in 122 cases, and in r²SCAN+rVV10 by a mean 0.02 eV (1% of their mean size) and at most 0.15 eV, in 122 cases. It didn't repeat the formation energies.", "On lattice sites, a larger slab moved those differences in rev-vdW-DF2 by a mean 0.11 eV (13% of their mean size) and at most 0.53 eV, in 18 cases, and the formation energies by a mean 0.09 eV (5% of their mean size) and at most 0.59 eV, in 20 cases.", "Between the atoms, a larger slab moved those differences in rev-vdW-DF2 by a mean 0.08 eV (4% of their mean size) and at most 0.37 eV, in 9 cases, and the formation energies by a mean 0.05 eV (4% of their mean size) and at most 0.20 eV, in 9 cases.", "With three times the starts, on the same potential, 1 of 119 states and 1 of 15 tops were new or over 0.05 eV lower."], "sites": [{"site_under_the_outermost_atoms_Å": 0.0, "the_guest_lies": "in the site", "formation_energy_eV": {"rev-vdW-DF2": -0.02, "RPBE": -0.08, "BEEF-vdW": -0.1, "r²SCAN+rVV10": 0.01, "range": "0.11 eV, of values near zero", "signs": "too near zero to tell"}, "energy_over_that_at_4.7_Å_eV": {"rev-vdW-DF2": 0.05, "RPBE": 0.02, "BEEF-vdW": 0.0, "r²SCAN+rVV10": 0.02, "range": "0.05 eV, of values near zero", "signs": "too near zero to tell"}, "in_rev-vdW-DF2": {"move_off_the_site_Å": 0.31, "height_over_the_clean_face's_outermost_atoms_Å": -0.31, "nearest_neighbours_Å": {"Al": [2.61, 2.62, 2.62, 2.82, 2.82, 2.82, 2.83, 2.83, 2.83]}, "bader_charge_e": -0.84, "largest_move_of_a_film_atom_Å": 0.08, "it_and_its_neighbours_Å": "Cu 0.00 0.00 -0.31; Al -1.60 0.32 -2.35; Al 0.53 -1.55 -2.35; Al 1.08 1.23 -2.35; Al -2.12 1.83 0.04; Al -0.52 -2.75 0.04; Al -2.64 -0.93 0.03; Al 2.13 -1.83 0.03; Al 2.65 0.92 0.04; Al 0.52 2.76 0.03"}}, {"site_under_the_outermost_atoms_Å": 2.4, "the_guest_lies": "in the site", "formation_energy_eV": {"rev-vdW-DF2": -0.06, "RPBE": -0.1, "BEEF-vdW": -0.09, "r²SCAN+rVV10": -0.02, "range": "0.08 eV, of values near zero", "signs": "too near zero to tell"}, "energy_over_that_at_4.7_Å_eV": {"rev-vdW-DF2": 0.01, "RPBE": 0.01, "BEEF-vdW": 0.0, "r²SCAN+rVV10": -0.01, "range": "0.02 eV, of values near zero", "signs": "too near zero to tell"}, "in_rev-vdW-DF2": {"move_off_the_site_Å": 0.02, "height_over_the_clean_face's_outermost_atoms_Å": -2.41, "nearest_neighbours_Å": {"Al": [2.78, 2.78, 2.78, 2.81, 2.81, 2.81, 2.82, 2.82, 2.82, 2.88, 2.88, 2.88]}, "bader_charge_e": -0.72, "largest_move_of_a_film_atom_Å": 0.05, "it_and_its_neighbours_Å": "Cu 0.00 0.00 -2.41; Al 0.53 -1.54 -4.66; Al -1.60 0.31 -4.66; Al 1.07 1.23 -4.66; Al -2.65 -0.93 -2.37; Al -2.13 1.84 -2.37; Al 2.14 -1.83 -2.37; Al 0.52 2.77 -2.37; Al 2.66 0.93 -2.36; Al -0.52 -2.77 -2.37; Al -1.05 -1.22 -0.02; Al -0.52 1.53 -0.02; Al 1.59 -0.31 -0.02"}}, {"site_under_the_outermost_atoms_Å": 4.7, "the_guest_lies": "in the site", "formation_energy_eV": {"rev-vdW-DF2": -0.07, "RPBE": -0.11, "BEEF-vdW": -0.1, "r²SCAN+rVV10": -0.01, "range": "0.10 eV, of values near zero", "signs": "too near zero to tell"}, "in_rev-vdW-DF2": {"move_off_the_site_Å": 0.04, "height_over_the_clean_face's_outermost_atoms_Å": -4.66, "nearest_neighbours_Å": {"Al": [2.73, 2.73, 2.73, 2.82, 2.82, 2.82, 2.82, 2.83, 2.83, 2.91, 2.91, 2.92]}, "bader_charge_e": -0.73, "largest_move_of_a_film_atom_Å": 0.09, "it_and_its_neighbours_Å": "Cu 0.00 0.00 -4.66; Al -0.53 1.55 -2.48; Al -1.08 -1.23 -2.48; Al 1.61 -0.32 -2.47; Al -0.53 -2.77 -4.73; Al 2.67 0.93 -4.73; Al -2.13 1.85 -4.74; Al 2.13 -1.85 -4.74; Al -2.67 -0.92 -4.74; Al 0.54 2.77 -4.74; Al -1.59 0.31 -7.08; Al 0.53 -1.54 -7.08; Al 1.07 1.23 -7.08"}}], "run_times": ["rev-vdW-DF2 single points on a crystal at several volumes in VASP, 2 runs (1 atoms): 364 to 406 s each on 16 vCPUs (AMD EPYC).", "RPBE single points on a crystal at several volumes in VASP, 2 runs (1 atoms): 19 to 24 s each on 16 vCPUs (AMD EPYC).", "BEEF-vdW single points on a crystal at several volumes in VASP, 2 runs (1 atoms): 333 to 347 s each on 16 vCPUs (AMD EPYC).", "r²SCAN+rVV10 single points on a crystal at several volumes in VASP, 2 runs (1 atoms): 81 to 100 s each on 16 vCPUs (AMD EPYC).", "a search with the learned potential PET-MAD, 4 runs (42 atoms): 39 to 46 s each on 16 vCPUs (AMD EPYC).", "rev-vdW-DF2 relaxation of a slab in VASP, with the learned potential PET-MAD choosing the steps, 5 runs (42 atoms): 216 to 358 s each on 16 vCPUs (AMD EPYC, Intel Xeon).", "rev-vdW-DF2 single point on a slab in VASP, with Bader's charges by critic2, 4 runs (42 atoms): 252 to 492 s each on 16 vCPUs (AMD EPYC, Intel Xeon).", "RPBE, BEEF-vdW and r²SCAN+rVV10 single points on a slab in VASP, 4 runs (42 atoms): 1,180 to 1,989 s each on 16 vCPUs (AMD EPYC, Intel Xeon).", "rev-vdW-DF2 test for spin in VASP, 4 runs (42 atoms): 393 to 641 s each on 16 vCPUs (AMD EPYC, Intel Xeon)."]}